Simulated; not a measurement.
{"formula": "CsLiWO4", "space_group": "Cc", "property": "Bader charges", "method": {"name": "r²SCAN, with Bader's analysis of the density", "program": "our DFT code", "known_error": "In our tests on over 100 crystals, our DFT code's and VASP's mean charges of an element differed by 0.01 e in the median, and by about 0.3 e at most, in perchlorates, where our DFT code's match a calculation with all the electrons."}, "notes": ["A Bader charge is not an oxidation state: in a salt it's usually smaller, and in an alloy it also counts how the atoms share the space.", "Our own script averages the atoms' charges, and gives any maximum of the density on a bond between two like atoms of a non-metal or metalloid to those atoms.", "The values leave out spin–orbit coupling.", "The remaining notes are on the crystal's structure and ground state.", "In a wide-gap oxide of Ti, V, Nb, Ta, Mo or W, the gap in r²SCAN is typically 0 to 15% below the measured edge of absorption, by our tests."], "structure": {"cell": {"a": 10.136, "b": 5.877, "c": 10.285, "beta": 110.13}, "sites": [["Cs", "4a", 0, 0.2359, 0], ["Li", "4a", 0.1209, 0.2444, 0.3725], ["W", "4a", 0.246, 0.2515, 0.7477], ["O", "4a", 0.1415, 0.0409, 0.7902], ["O", "4a", 0.1963, 0.4745, 0.2879], ["O", "4a", 0.2193, 0.2356, 0.5678], ["O", "4a", 0.4264, 0.2056, 0.8448]], "relaxed_in": "r²SCAN", "starting_structure": "a calculated one from the Open Quantum Materials Database"}, "values": {"mean_charges_e": {"Cs": 0.9, "Li": 0.9, "W": 2.92, "O": -1.18}, "mean_basin_volumes_Å3": {"Cs": 37.0, "Li": 3.0, "W": 12.2, "O": 19.8}}, "ground_state": {"method": "r²SCAN", "program": "our DFT code", "energy_above_hull_meV_per_atom": 0, "magnetic_order": "none"}, "notes_on_the_results": {"notes": ["The basins leave out 9% of the cell, where the density is under 0.001 electrons per bohr³."]}, "run_times": {"this_property": ["Our DFT code, r²SCAN single point with Bader charges (14 atoms, 160 k-points): 6 s on 16 vCPUs (AMD EPYC)."]}}